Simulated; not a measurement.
{"formula": "ZnGeO3", "space_group": "R-3", "property": "orbital make-up of the electronic states", "method": {"name": "r²SCAN, with Löwdin's projections of the states", "program": "our DFT code", "known_error": "In our tests on 61 crystals, our DFT code and VASP agreed within 0.05 eV on a centre and 1 point on a share nine times in ten, but another choice of orbitals often changes a share by 10 to 60% of itself, and typically moves a centre by 0.1 eV, or by 0.3 for an early metal's d and 0.7 for a metal's p."}, "notes": ["Our DFT code projects the states on free atoms' orbitals, made orthogonal by Löwdin's method, and our own script averages over energy, so counts and shares are approximate.", "A shell's centre is the mean energy of the middle 80% of its filled states, over all its element's atoms, and its marks are the means around their 10% and 90% points. Its count includes its share of the bonds, so a formally empty shell has one too.", "What a shell has below the lowest energy that is counted, as in the 2s bands of N, O and F, is left out, so its count can be short.", "In our tests against measurement (in arXiv:1505.05245 and arXiv:2007.11150), r²SCAN put the d states of Zn and Cd 1.6 to 3.2 eV too high.", "Energies are from the valence-band top, and states are counted down to −12 eV, or −17 for Zn 3d and Ge 4s. A shell may have gaps between its marks, so its centre is a mean and needn't be a level. Weight in a distant band can pull a mark far out, and the centre too.", "The shares of the highest filled and the lowest empty state are means over any states that are degenerate with them. Those within 0.3 eV can differ, since a flatter band nearby can outweigh that state.", "The remaining notes are on the crystal's structure and ground state.", "The gap in r²SCAN is typically 20 to 30% too narrow, by our tests."], "caution": "Some of these results are doubtful; see the notes after them.", "values": {"filled_shells": {"Zn 3d": {"electrons_per_atom": 9.9, "centre_eV": -4.0, "lower_mark_eV": -5.1, "upper_mark_eV": -2.0}, "Ge 4s": {"electrons_per_atom": 0.6, "centre_eV": -7.46, "lower_mark_eV": -8.4, "upper_mark_eV": -4.2}, "Ge 4p": {"electrons_per_atom": 0.9, "centre_eV": -4.43, "lower_mark_eV": -6.1, "upper_mark_eV": -2.1}, "O 2p": {"electrons_per_atom": 5.1, "centre_eV": -2.66, "lower_mark_eV": -6.3, "upper_mark_eV": -0.4}}, "shares_within_0.3_eV_of_the_valence_band_top_percent": {"O 2p": 85, "Zn 3d": 13, "the rest": 2}, "shares_within_0.3_eV_of_the_conduction_band_bottom_percent": {"Ge 4s": 24, "O 2p": 5, "Ge 4p": 1, "the rest": 70}, "shares_of_the_highest_filled_state_percent": {"O 2p": 87, "Zn 3d": 12, "the rest": 1}, "shares_of_the_lowest_empty_state_percent": {"Ge 4s": 25, "O 2p": 1, "the rest": 74}}, "structure": {"cell": {"a": 4.966, "c": 13.853}, "sites": [["Zn", "6c", 0, 0, 0.1326], ["Ge", "6c", 0, 0, 0.3437], ["O", "18f", 0.015, 0.3766, 0.9237]], "relaxed_in": "r²SCAN", "starting_structure": "a calculated one from the Materials Project"}, "ground_state": {"method": "r²SCAN", "program": "our DFT code", "energy_above_hull_meV_per_atom": 16, "magnetic_order": "none"}, "notes_on_the_results": {"notes": ["The rest of the states lies in shells that aren't named, such as most elements' outer s, or in no orbital, as between the atoms. At the conduction-band bottom it is so large that the named shells are a poor description. Most metals' empty p shells aren't projected on, so their neighbours' counts and shares take in part of that weight.", "The remaining notes are on the crystal's structure and ground state.", "Learned potentials relaxed some other structures of this formula and put them higher, and DFT didn't calculate them, so one may still be lower."]}, "run_times": {"this_property": ["Our DFT code, r²SCAN single point with density of states (10 atoms, 6×6×6 k-mesh, 14×14×14 k-mesh for the density of states): 9 s on 16 vCPUs (AMD EPYC)."]}}